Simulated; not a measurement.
{"formula": "BaSrMn2O5", "space_group": "P4/mmm", "property": "orbital make-up of the electronic states", "method": {"name": "r²SCAN+U (U = 1.7 eV on Mn), with Löwdin's projections of the states", "program": "our DFT code", "known_error": "In our tests on eleven compounds of Cr to Ni, VASP's U, which acts on other orbitals than our DFT code's, gave the d states 1 to 9 points more of the valence edge, in one made the lowest empty state another band's, and moved the d states' centre up by up to 0.4 eV and the anion's p down by up to 0.6 in the five where those were compared, while another choice of orbitals often changes a share by 10 to 60% of itself."}, "notes": ["Our DFT code projects the states on free atoms' orbitals, made orthogonal by Löwdin's method, and our own script averages over energy, so counts and shares are approximate.", "A shell's centre is the mean energy of the middle 80% of its filled states, over all its element's atoms, and its marks are the means around their 10% and 90% points. Its count includes its share of the bonds, so a formally empty shell has one too.", "What a shell has below the lowest energy that is counted, as in the 2s bands of N, O and F, is left out, so its count can be short.", "Energies are from the valence-band top, and states are counted down to −12 eV, or −17 for Ba 5p. A shell may have gaps between its marks, so its centre is a mean and needn't be a level. Weight in a distant band can pull a mark far out, and the centre too.", "The U lowers the filled states of the shell that it acts on and raises the empty ones, so these figures depend on its size.", "The shares of the highest filled and the lowest empty state are means over any states that are degenerate with them. Those within 0.3 eV can differ, since a flatter band nearby can outweigh that state.", "The rest of the states lies in shells that aren't named, such as most elements' outer s, or in no orbital, as between the atoms. Most metals' empty p shells aren't projected on, so their neighbours' counts and shares take in part of that weight.", "The empty d shells of Ba and Sr are projected on for the shares, and not for the counts.", "The d shells of Ba and Sr are wide enough to take in part of the neighbours' states, so their weight in the filled states can be too high.", "These states are calculated without spin–orbit coupling, which would split Ba 5p.", "The remaining notes are on the crystal's structure and ground state.", "In our tests on oxides, the gap in r²SCAN with a U missed measured ones by 0.5 eV on average, and was about as often too wide as too narrow.", "r²SCAN+U can choose the wrong magnetic order, or give one to a crystal that really has none."], "caution": "The crystal's structure or ground state is in some doubt; see the notes after the results.", "structure": {"cell": {"a": 3.866, "c": 7.925}, "sites": [["Ba", "1a", 0, 0, 0], ["Sr", "1b", 0, 0, 0.5], ["Mn", "2h", 0.5, 0.5, 0.2542], ["O", "1c", 0.5, 0.5, 0], ["O", "4i", 0, 0.5, 0.2871]], "relaxed_in": "r²SCAN+U (U = 1.7 eV on Mn)", "starting_structure": "a calculated one from the Alexandria database"}, "values": {"filled_shells": {"Ba 5p": {"electrons_per_atom": 5.9, "centre_eV": -10.57, "lower_mark_eV": -10.9, "upper_mark_eV": -9.1}, "Mn 3d": {"electrons_per_atom": 5.0, "centre_eV": -3.36, "lower_mark_eV": -4.9, "upper_mark_eV": -0.5}, "O 2p": {"electrons_per_atom": 5.2, "centre_eV": -2.35, "lower_mark_eV": -4.8, "upper_mark_eV": -0.5}}, "shares_within_0.3_eV_of_the_valence_band_top_percent": {"O 2p": 56, "Mn 3d": 38, "Sr 4d": 1, "Ba 5d": 1, "the rest": 5}, "shares_within_0.3_eV_of_the_conduction_band_bottom_percent": {"Mn 3d": 69, "O 2p": 22, "the rest": 9}, "shares_of_the_highest_filled_state_percent": {"O 2p": 53, "Mn 3d": 42, "the rest": 6}, "shares_of_the_lowest_empty_state_percent": {"Mn 3d": 77, "O 2p": 15, "Ba 5d": 1, "the rest": 7}}, "ground_state": {"method": "r²SCAN+U", "program": "our DFT code", "energy_above_hull_meV_per_atom": 29, "magnetic_order": "antiferromagnetic"}, "notes_on_the_results": {"notes": ["The highest energy at which Ba 5p holds most of the states is −10.17 eV, and the next band begins 4.30 eV above that.", "The remaining notes are on the crystal's structure and ground state.", "The electrons with a U may settle in several states, and this is the lowest that a search found in this cell."]}, "run_times": {"this_property": ["Our DFT code, r²SCAN+U single point with density of states, 2 runs (18 atoms, 100 k-points, 700-point k-mesh for the density of states, spin-polarised): 25 to 29 s each on 16 vCPUs (AMD EPYC).", "Of these, the runs added for the analysis of the shells (methods run: r²SCAN+U) used 7.7 vCPU-minutes.", "Of these, the runs added for the analysis of the band edges (methods run: r²SCAN+U) used 6.7 vCPU-minutes.", "A calculation may also rest on runs that weren't added for it."]}}